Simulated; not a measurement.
{"formula": "Ca3CoAl4O10", "space_group": "Pca2_1", "property": "refractive index and optical absorption", "method": {"name": "r²SCAN+U by independent particles, moved to HSE06's gap, without excitons, local fields, phonons or spin–orbit coupling", "program": "dft", "known_error": "We have no test on magnets, and in our tests on 54 other crystals with direct gaps over 1.2 eV, it missed the refractive index measured below the gap by 3% on average."}, "notes": ["In a magnet one shift for all transitions is crude, and those within an ion's own shell, which colour many such crystals, are missing.", "The onsets share the error of HSE06's gap. In our tests on 44 magnetic insulators of 3d metals, HSE06 missed the measured gap, mostly an edge of absorption, by 0.7 eV on average, and was usually too wide.", "The remaining notes are on the crystal's structure and ground state.", "In our tests on oxides, the gap in r²SCAN with a U missed measured ones by 0.5 eV on average, and was about as often too wide as too narrow.", "r²SCAN+U can choose the wrong magnetic order, or give one to a crystal that really has none."], "caution": "The crystal's structure or ground state is in some doubt; see the notes after the results.", "values": {"refractive_index_at_long_wavelengths": 1.7, "electronic_permittivity": 2.89, "refractive_index_at_589_nm": 1.72, "birefringence_at_long_wavelengths": 0.009, "birefringence_at_589_nm": 0.009, "abbe_number": 46, "onset_of_direct_absorption_at_1_per_μm_eV": 4.68, "onset_above_band_gap_eV": 0.72, "onset_of_direct_absorption_at_10_per_μm_eV": 6.39, "direct_absorption_at_589_nm_per_μm": 0, "efficiency_of_an_ideal_solar_cell_0.5_μm_thick_by_direct_absorption_percent": 0.0}, "structure": {"cell": {"a": 16.785, "b": 5.123, "c": 10.681}, "sites": [["Ca", "4a", 0.1066, 0.213, 0], ["Ca", "4a", 0.1099, 0.2125, 0.3515], ["Ca", "4a", 0.2087, 0.2312, 0.6609], ["Co", "4a", 0.0794, 0.6486, 0.523], ["Al", "4a", 0.0302, 0.1384, 0.6752], ["Al", "4a", 0.0754, 0.638, 0.8215], ["Al", "4a", 0.1642, 0.7668, 0.1716], ["Al", "4a", 0.2479, 0.707, 0.9205], ["O", "4a", 0.0055, 0.5138, 0.9257], ["O", "4a", 0.0555, 0.4711, 0.682], ["O", "4a", 0.0713, 0.9319, 0.172], ["O", "4a", 0.0718, 0.979, 0.8087], ["O", "4a", 0.0869, 0.0204, 0.5486], ["O", "4a", 0.1656, 0.43, 0.1716], ["O", "4a", 0.1698, 0.5123, 0.8608], ["O", "4a", 0.1818, 0.4885, 0.4805], ["O", "4a", 0.2115, 0.9142, 0.0404], ["O", "4a", 0.2139, 0.9106, 0.3009]], "relaxed_in": "r²SCAN+U (U = 2.3 eV on Co)", "starting_structure": "a calculated one from the Materials Project"}, "ground_state": {"method": "r²SCAN+U", "program": "dft", "energy_above_hull_meV_per_atom": 10, "magnetic_order": "ferromagnetic", "kind_of_order_is_decided_in_this_method": false}, "notes_on_the_results": {"notes": ["Every transition is moved up by 0.83 eV, which makes the least direct gap 3.96 eV, as in HSE06. That is also its band gap.", "The transition across r²SCAN+U's least direct gap, at Γ, is forbidden or nearly so: its Kane energy 2|p|²/m is under 0.01 eV. The first transition at that point whose mean Kane energy is 1 eV or more lies 1.66 eV higher.", "Direct absorption that is under 1 per μm, but can still matter in a thick piece, begins at the least direct gap of 3.96 eV.", "Some polarisation reaches 1 per μm at 4.41 eV, and at 4.72 eV all of them do, a spread of 0.30 eV. By axis, it is first reached at 4.41 eV along a, 4.68 eV along b and 4.55 eV along c. In between, the strongest absorption falls back to 0.73 per μm, at 4.52 eV.", "The remaining notes are on the crystal's structure and ground state.", "The magnetic order is undecided, since the lowest states are too close to rank with confidence.", "The gap depends on the order: in r²SCAN+U and on the same k-points, another state, with opposed spins and no net moment, has a gap that is 0.17 eV wider."]}, "run_times": {"this_property": ["HSE06 single point with band energies (72 atoms, 6 k-points, bands at 6 k-points, spin-polarised): 2.3 min on 32 vCPUs (AMD EPYC).", "r²SCAN+U single point with independent-particle optics, 2 runs (72 atoms, 48 k-points, spin-polarised): 12 min (1 k-point for the optics, 188 empty bands) and 59 min (282 empty bands) on 16 vCPUs (AMD EPYC).", "Together these used 20 vCPU-hours."]}}